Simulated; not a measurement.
{"material": "ZrO2 with N on 3.12% of the anion sites and F on 3.12% of the anion sites, stress-free", "series": ["Fluorite oxides with 2 N on anion sites and 2 F on anion sites, in a cell of 32 formula units, stress-free: the host changes", "ZrO2 with n N on anion sites and n F on anion sites, in a cell of 32 formula units, stress-free: the number n changes", "ZrO2 with 2 N on anion sites and 2 X on anion sites, in a cell of 32 formula units, stress-free: the element X changes"], "method": "Plane-wave PAW DFT in our DFT code, with static nuclei, in a neutral periodic cell of 32 formula units, Zr32O60N2F2. Structures were searched with the learned potential PET-MAD, which also proposed the steps, and relaxed on r²SCAN+rVV10's forces at the k-point (¼, ¼, ¼). Values in r²SCAN, PBEsol and LDA are each relaxed again in that functional, on its own lattice, and HSE06's are single points on the r²SCAN+rVV10 structures. Energies, gaps and charges are taken on four k-points that include Γ, after a search for lower electronic states, which also tries spin in the main method, and in the others if the gap is narrow. A gap is between the last filled and the first empty level there, a defect's included. The smooth cutoff is centred at 570 eV, or 510 eV in HSE06. The cell's edges are free and its angles held, but for the monoclinic phase's own. The polar phase's long axis is a, its polar and spacer layers alternate along b, and its polar axis is c. Space groups are those of the pure oxides. Each phase was tested for a plateau by relaxing its atoms further, towards 0.001 eV/Å, and then its cell if they moved, and any fall of over 0.5 meV per formula unit was kept. Coordinations are Hoppe's effective ones, with their weighted bond lengths. PET-MAD tried each compensating vacancy or guest anion on each site in turn, separately in each stress-free phase. The search for the tetragonal phase leans against forms in which Hf and Zr lose their eighth bond, and of two searches for a sevenfold phase, one that keeps it whole is preferred to one that half collapses. Two cells' levels are lined up by the mean electrostatic potential at their O atoms. There is no vibrational, surface or interface energy.", "known_errors": ["The checks against measurements give mean differences, for r²SCAN+rVV10 unless another method is named. Our marks were set beforehand. A value's is in brackets, and changes between compositions or stresses have to be within 50% of their size, with 80% going the right way.", "The polar phase's lattice constants, against measured ones of HfO2 with Ce, Y or Zr and of ZrO2: 0.6% off on 16 values (mark 1%). This met our marks.", "The HSE06 gap, against a film of Hf0.5Zr0.5O2: 6% too high on 1 value (mark 10%). This met our marks.", "The tetragonal phase's energy over the monoclinic's at 0 K, against the heats of that change in hot HfO2 and ZrO2: 28% too high on 2 values (mark 30%); the change is 98% off. This missed our marks.", "Whether the dopants with which one lab found a high remanent polarisation (Y, La, Sr, Ba, Nd, Sm and Er) favour polar over monoclinic HfO2, at 6.25%, more than those with a low one (Al, Ga, In, Mg, Co and Ni): 42 of 42 pairs go the right way. This met our marks. The order within either group wasn't tested.", "Which way HfO2's phases move with more Y, Sr, Ba, Mg or Ce, against experiment: 5 of 6 go the right way. This met our marks. The wrong one is Mg's.", "Other dopants weren't checked, nor the effects of vacancies or strain.", "VASP's r²SCAN+rVV10 differs by 6% on 23 energies (of 36 meV per formula unit on average).", "In undoped crystals, on 33 energies (of 47 meV per formula unit on average), the differences from the RPA are 6% for r²SCAN+rVV10, 33% for r²SCAN, 13% for PBEsol, 35% for LDA and 50% for HSE06.", "A doped cell's stress-free phases are searched twice, the second time harder. So a lower form may remain.", "Another quasi-random arrangement of the dopants changed 84 energies between phases by 24% on average, and 28 meV per formula unit at most."], "energy_over_the_polar_phase_meV_per_formula_unit": {"monoclinic (P2₁/c)": {"r²SCAN+rVV10": -40.8, "r²SCAN": -56.8, "PBEsol": -58.6, "LDA": -46.4, "HSE06": -70.2, "methods_agree_on_the_sign": "yes"}, "antipolar orthorhombic (Pbca)": {"r²SCAN+rVV10": -14.6, "r²SCAN": -11.3, "PBEsol": -12.4, "LDA": -14.0, "HSE06": -9.2, "methods_agree_on_the_sign": "yes"}, "tetragonal (P4₂/nmc)": {"r²SCAN+rVV10": 32.9, "r²SCAN": 36.1, "PBEsol": 31.9, "LDA": 17.2, "HSE06": 37.7, "methods_agree_on_the_sign": "yes"}}, "lowest_of_these": {"r²SCAN+rVV10": "monoclinic", "r²SCAN": "monoclinic", "PBEsol": "monoclinic", "LDA": "monoclinic", "HSE06": "monoclinic"}, "changes": {"from": "ZrO2, stress-free", "the monoclinic (P2₁/c) phase's energy over the polar phase's, in meV per formula unit": {"r²SCAN+rVV10": -6.6, "r²SCAN": -6.4, "PBEsol": -5.9, "LDA": -6.9, "HSE06": -7.5, "methods_agree_on_the_sign": "yes"}, "the antipolar orthorhombic (Pbca) phase's energy over the polar phase's, in meV per formula unit": {"r²SCAN+rVV10": -0.8, "r²SCAN": -1.3, "PBEsol": -1.2, "LDA": -0.8, "HSE06": -1.8, "methods_agree_on_the_sign": "too close to tell"}, "the tetragonal (P4₂/nmc) phase's energy over the polar phase's, in meV per formula unit": {"r²SCAN+rVV10": 6.1, "r²SCAN": 5.7, "PBEsol": 5.9, "LDA": 7.1, "HSE06": 6.0, "methods_agree_on_the_sign": "yes"}, "the polar phase's gap, in eV": {"r²SCAN+rVV10": -0.24, "r²SCAN": -0.22, "PBEsol": -0.2, "LDA": -0.23, "HSE06": -0.34, "methods_agree_on_the_sign": "yes"}, "the polar phase's last filled and first empty levels, in eV": {"HSE06": [0.33, -0.01]}}, "phases": {"polar orthorhombic (Pca2₁)": {"search": "PET-MAD relaxed 251 starts, of which 251 kept this phase, and r²SCAN+rVV10 refined 14.", "r²SCAN+rVV10": {"a_b_c_A": [5.272, 5.069, 5.099], "volume_per_cation_site_A3": 34.06, "by_element": {"Zr": {"coordination": 6.7, "bond_A": 2.149, "bader_charge_e": 2.68}, "O": {"coordination": 3.4, "bond_A": 2.146, "bader_charge_e": -1.35}, "N": {"coordination": 3.9, "bond_A": 2.12, "bader_charge_e": -1.67}, "F": {"coordination": 3.0, "bond_A": 2.259, "bader_charge_e": -0.82}}, "mean_anion_shifts_from_fluorite_A": {"tetragonal_along_a": 0.353, "polar_along_c": 0.283, "antipolar_along_c": 0.278}, "rms_shift_from_the_pure_phase_A": 0.06}, "r²SCAN": {"a_b_c_A": [5.287, 5.08, 5.113]}, "PBEsol": {"a_b_c_A": [5.258, 5.058, 5.086]}, "LDA": {"a_b_c_A": [5.214, 5.024, 5.047]}, "gap_eV": {"r²SCAN+rVV10": 4.16, "r²SCAN": 4.18, "PBEsol": 3.67, "LDA": 3.67, "HSE06": 5.18}, "lowest_sites_found": [{"what": "N", "bonded_sites": ["Zr", "Zr", "Zr", "Zr"]}, {"what": "N", "bonded_sites": ["Zr", "Zr", "Zr", "Zr"]}, {"what": "F", "bonded_sites": ["Zr", "Zr", "Zr"]}, {"what": "F", "bonded_sites": ["Zr", "Zr", "Zr"]}]}, "monoclinic (P2₁/c)": {"search": "PET-MAD relaxed 251 starts, of which 251 kept this phase, and r²SCAN+rVV10 refined 14.", "r²SCAN+rVV10": {"a_b_c_A": [5.312, 5.149, 5.223], "angles_deg": [90.0, 90.0, 99.4], "volume_per_cation_site_A3": 35.24, "by_element": {"Zr": {"coordination": 6.7, "bond_A": 2.145, "bader_charge_e": 2.67}, "O": {"coordination": 3.4, "bond_A": 2.144, "bader_charge_e": -1.34}, "N": {"coordination": 3.9, "bond_A": 2.138, "bader_charge_e": -1.7}, "F": {"coordination": 2.9, "bond_A": 2.223, "bader_charge_e": -0.81}}}, "r²SCAN": {"a_b_c_A": [5.341, 5.17, 5.221], "angles_deg": [90.0, 90.0, 99.6]}, "PBEsol": {"a_b_c_A": [5.307, 5.145, 5.207], "angles_deg": [90.0, 90.0, 99.8]}, "LDA": {"a_b_c_A": [5.258, 5.104, 5.175], "angles_deg": [90.0, 90.0, 99.7]}, "gap_eV": {"r²SCAN+rVV10": 3.92, "r²SCAN": 3.97, "PBEsol": 3.46, "LDA": 3.43, "HSE06": 4.91}, "last_filled_and_first_empty_levels'_shifts_from_the_polar_phase_eV": {"HSE06": [0.02, -0.25]}, "lowest_sites_found": [{"what": "N", "bonded_sites": ["Zr", "Zr", "Zr", "Zr"]}, {"what": "N", "bonded_sites": ["Zr", "Zr", "Zr", "Zr"]}, {"what": "F", "bonded_sites": ["Zr", "Zr", "Zr"]}, {"what": "F", "bonded_sites": ["Zr", "Zr", "Zr"]}]}, "antipolar orthorhombic (Pbca)": {"search": "PET-MAD relaxed 251 starts, of which 251 kept this phase, and r²SCAN+rVV10 refined 14.", "r²SCAN+rVV10": {"a_b_c_A": [5.259, 5.044, 5.101], "volume_per_cation_site_A3": 33.84, "by_element": {"Zr": {"coordination": 6.8, "bond_A": 2.152, "bader_charge_e": 2.68}, "O": {"coordination": 3.4, "bond_A": 2.149, "bader_charge_e": -1.35}, "N": {"coordination": 4.0, "bond_A": 2.109, "bader_charge_e": -1.66}, "F": {"coordination": 3.0, "bond_A": 2.262, "bader_charge_e": -0.82}}}, "r²SCAN": {"a_b_c_A": [5.269, 5.057, 5.115]}, "PBEsol": {"a_b_c_A": [5.247, 5.034, 5.089]}, "LDA": {"a_b_c_A": [5.209, 4.998, 5.049]}, "gap_eV": {"r²SCAN+rVV10": 3.97, "r²SCAN": 3.98, "PBEsol": 3.49, "LDA": 3.48, "HSE06": 4.99}, "last_filled_and_first_empty_levels'_shifts_from_the_polar_phase_eV": {"HSE06": [0.01, -0.18]}, "lowest_sites_found": [{"what": "N", "bonded_sites": ["Zr", "Zr", "Zr", "Zr"]}, {"what": "F", "bonded_sites": ["Zr", "Zr", "Zr"]}, {"what": "F", "bonded_sites": ["Zr", "Zr", "Zr"]}, {"what": "N", "bonded_sites": ["Zr", "Zr", "Zr", "Zr"]}]}, "tetragonal (P4₂/nmc)": {"search": "PET-MAD relaxed 251 starts, of which 251 kept this phase, and r²SCAN+rVV10 refined 18.", "r²SCAN+rVV10": {"a_b_c_A": [5.208, 5.093, 5.093], "volume_per_cation_site_A3": 33.77, "by_element": {"Zr": {"coordination": 6.6, "bond_A": 2.154, "bader_charge_e": 2.69}, "O": {"coordination": 3.3, "bond_A": 2.155, "bader_charge_e": -1.35}, "N": {"coordination": 3.8, "bond_A": 2.114, "bader_charge_e": -1.69}, "F": {"coordination": 2.5, "bond_A": 2.213, "bader_charge_e": -0.81}}, "rms_shift_from_the_pure_phase_A": 0.1, "share_of_Hf_and_Zr_with_eight_bonds_of_those_that_vacancies_allow": 0.94}, "r²SCAN": {"a_b_c_A": [5.235, 5.104, 5.104]}, "PBEsol": {"a_b_c_A": [5.187, 5.08, 5.08]}, "LDA": {"a_b_c_A": [5.119, 5.041, 5.041]}, "gap_eV": {"r²SCAN+rVV10": 4.12, "r²SCAN": 4.15, "PBEsol": 3.62, "LDA": 3.56, "HSE06": 5.12}, "last_filled_and_first_empty_levels'_shifts_from_the_polar_phase_eV": {"HSE06": [0.08, 0.02]}, "lowest_sites_found": [{"what": "N", "bonded_sites": ["Zr", "Zr", "Zr", "Zr"]}, {"what": "N", "bonded_sites": ["Zr", "Zr", "Zr", "Zr"]}, {"what": "F", "bonded_sites": ["Zr", "Zr", "Zr", "Zr"]}, {"what": "F", "bonded_sites": ["Zr", "Zr", "Zr", "Zr"]}]}, "non-polar orthorhombic (Pbcn)": {"search": "PET-MAD relaxed 507 starts, of which 233 kept this phase, and r²SCAN+rVV10 refined 18.", "not_found": "In r²SCAN+rVV10 it relaxed to a structure nearer to the tetragonal phase. It ended 0.09 Å rms from the pure tetragonal phase, with 0 atoms over 0.7 Å from its sites, and 6% of the way to the antipolar phase. That end lies at +39.4 meV per formula unit from the polar phase."}}, "r²SCAN+rVV10_structure_of_the_polar_phase": {"cell_A": [[10.544, 0.0, 0.0], [0.0, 10.138, 0.0], [0.0, 0.0, 10.198]], "fractional_positions": {"Zr": "0.0162 0.0074 0.0000; 0.0159 0.0083 0.4992; 0.9845 0.2413 0.2501; 0.9870 0.2425 0.7501; 0.0154 0.5074 0.0018; 0.0147 0.5066 0.5006; 0.9930 0.7371 0.2542; 0.9851 0.7401 0.7496; 0.2344 0.0087 0.2494; 0.2352 0.0063 0.7505; 0.2654 0.2407 0.9990; 0.2650 0.2431 0.5018; 0.2375 0.5070 0.2511; 0.2354 0.5094 0.7517; 0.2679 0.7381 0.9991; 0.2672 0.7427 0.5000; 0.5153 0.0088 0.9996; 0.5150 0.0175 0.4919; 0.4849 0.2427 0.2488; 0.4846 0.2413 0.7512; 0.5124 0.5092 0.9996; 0.5159 0.5089 0.4969; 0.4853 0.7451 0.2505; 0.4747 0.7255 0.7561; 0.7259 0.0255 0.2565; 0.7431 0.0116 0.7544; 0.7653 0.2442 0.9988; 0.7631 0.2403 0.4998; 0.7342 0.5092 0.2501; 0.7335 0.5063 0.7467; 0.7626 0.7360 0.9913; 0.7644 0.7412 0.4994", "O": "0.1327 0.1426 0.1254; 0.1155 0.1445 0.3758; 0.1358 0.1415 0.6259; 0.1159 0.1421 0.8754; 0.0649 0.4110 0.1827; 0.1827 0.4100 0.4310; 0.0643 0.4087 0.6778; 0.1802 0.4064 0.9305; 0.1372 0.6416 0.1273; 0.1171 0.6428 0.3769; 0.1331 0.6456 0.6263; 0.1120 0.6423 0.8771; 0.0628 0.9077 0.1795; 0.1813 0.9081 0.4275; 0.0662 0.9079 0.6793; 0.1812 0.9072 0.9279; 0.3831 0.1046 0.1255; 0.3628 0.1082 0.3752; 0.3870 0.1063 0.6253; 0.3656 0.1051 0.8746; 0.3138 0.3409 0.1779; 0.4300 0.3438 0.4295; 0.3154 0.3379 0.6836; 0.4355 0.3353 0.9339; 0.3866 0.6081 0.1294; 0.3663 0.6092 0.3752; 0.3801 0.6020 0.6211; 0.3180 0.8427 0.1796; 0.4329 0.8440 0.4280; 0.3215 0.8416 0.6768; 0.4324 0.8444 0.9264; 0.6308 0.1492 0.1208; 0.6360 0.1352 0.6285; 0.6172 0.1412 0.8741; 0.5659 0.4135 0.1845; 0.6863 0.4149 0.4339; 0.5661 0.4078 0.6777; 0.6820 0.4096 0.9284; 0.6370 0.6463 0.1245; 0.6166 0.6455 0.3741; 0.6304 0.6452 0.6254; 0.6194 0.6437 0.8749; 0.5723 0.9103 0.1773; 0.6808 0.9073 0.4307; 0.6836 0.9081 0.9281; 0.8810 0.1050 0.1266; 0.8687 0.1056 0.3776; 0.8867 0.1063 0.6269; 0.8676 0.1069 0.8768; 0.8169 0.3425 0.1779; 0.9320 0.3406 0.4291; 0.8152 0.3377 0.6838; 0.9336 0.3400 0.9308; 0.8853 0.6150 0.1248; 0.8671 0.6075 0.3739; 0.8826 0.6061 0.6248; 0.8651 0.6035 0.8737; 0.9320 0.8405 0.4276; 0.8130 0.8403 0.6805; 0.9297 0.8408 0.9308", "N": "0.3671 0.6033 0.8762; 0.6168 0.1491 0.3744", "F": "0.5659 0.9079 0.6835; 0.8150 0.8420 0.1830"}}, "run_times": ["one phase's search with PET-MAD, and its r²SCAN+rVV10 relaxations in our DFT code, 10 runs (96 atoms): 558 to 7,884 s each on 8 vCPUs (AMD EPYC 9755, Intel Xeon).", "tighter r²SCAN+rVV10 relaxations of the phases in our DFT code, 4 runs (96 atoms): 68 to 95 s each on 8 vCPUs (AMD EPYC 9755).", "r²SCAN+rVV10 single points in our DFT code, with a search for lower electronic states and Bader charges (96 atoms): 1,626 s on 8 vCPUs (AMD EPYC 9755).", "the phases, bands and saddle relaxed again in r²SCAN, in our DFT code, with steps from PET-MAD (96 atoms): 1,871 s on 8 vCPUs (AMD EPYC 9755).", "tighter r²SCAN relaxations of the phases in our DFT code (96 atoms): 199 s on 8 vCPUs (AMD EPYC 9755).", "r²SCAN single points in our DFT code, with a search for lower electronic states (96 atoms): 828 s on 8 vCPUs (AMD EPYC 9755).", "the phases, bands and saddle relaxed again in PBEsol, in our DFT code, with steps from PET-MAD (96 atoms): 1,000 s on 8 vCPUs (AMD EPYC 9755).", "tighter PBEsol relaxations of the phases in our DFT code (96 atoms): 150 s on 8 vCPUs (AMD EPYC 9755).", "PBEsol single points in our DFT code, with a search for lower electronic states (96 atoms): 153 s on 8 vCPUs (AMD EPYC 9755).", "the phases, bands and saddle relaxed again in LDA, in our DFT code, with steps from PET-MAD (96 atoms): 1,205 s on 8 vCPUs (AMD EPYC 9755).", "tighter LDA relaxations of the phases in our DFT code (96 atoms): 114 s on 8 vCPUs (AMD EPYC 9755).", "LDA single points in our DFT code, with a search for lower electronic states (96 atoms): 213 s on 8 vCPUs (AMD EPYC 9755).", "HSE06 single points in our DFT code, with a search for lower electronic states (96 atoms): 58 s on one H100."]}